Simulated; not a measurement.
{"formula": "InTaO4", "space_group": "P2/c", "property": "point defect", "of": {"defect": "interstitial O"}, "method": {"name": "r²SCAN supercell at one k-point, searched from several starting structures in PBEsol, relaxed in VASP, given its energies by single points in our DFT code, corrected for its size, and set against HSE06's band edges", "program": "VASP 6.6.1 for the supercells' structures, with our DFT code for their energies, our DFT code for the band edges and the permittivity, and pydefect 0.10.1 for the correction", "known_error": "This sort of defect wasn't checked systematically, but donors' levels deeper than 0.1 eV were 0.4 eV from measured ones on average, and anion vacancies' 0.6 eV; formation energies were 0.5 eV off for Schottky and Frenkel pairs, nearly all in halides, and a like calculation of neutral oxygen vacancies was 0.8 eV off. All those tests but the oxygen vacancies' had VASP's energies for the supercells, and not our DFT code's. The cells weren't relaxed again in our DFT code, which would usually change the energies only slightly. A capture's relaxation and emission peak are more sensitive to that."}, "notes": ["Charges from +2 to −2 were calculated, in a supercell of 96 atoms whose images lie 11.3 Å apart. There, at one mean-value k-point, away from Γ, VASP relaxed 16 defect structures with PBEsol, and then, with r²SCAN, the best at each charge that the defect held. A relaxation stops, often at its first step in the second functional, once it is predicted to gain under 4 meV more in the first or 8 meV in the second, and that gain is counted. One that runs out of steps may have up to 50 meV left. The size correction (after Kumagai and Oba) uses a static permittivity of 15 to 21 by axis.", "The remaining notes are on the crystal's structure and ground state.", "In a wide-gap oxide of Ti, V, Nb, Ta, Mo or W, the gap in r²SCAN is typically 0 to 15% below the measured edge of absorption, by our tests."], "values": {"host_band_gap_eV": 5.3, "stable_charges": [2, 1, 0, -2], "transition_levels": [{"charges": "+2/+1", "above_valence_band_eV": 0.66, "below_conduction_band_eV": 4.64}, {"charges": "+1/0", "above_valence_band_eV": 1.27, "below_conduction_band_eV": 4.03}, {"charges": "0/-2", "above_valence_band_eV": 2.92, "below_conduction_band_eV": 2.38}], "formation_energy_with_fermi_level_at_valence_band_top_eV": {"+2": 1.12, "+1": 1.79, "0": 3.06, "-1": 6.29, "-2": 8.89}, "formation_energy_with_fermi_level_in_mid_gap_eV": 3.06, "growth_for_these_energies": {"favours_the_defect": "most", "chemical_potentials_from_elements_at_0_K_eV": {"O": -1.1}, "in_equilibrium_with": ["O₂ gas at 1000 K and 1 bar"]}, "opposite_growth": {"chemical_potentials_from_elements_at_0_K_eV": {"O": -3.32}, "in_equilibrium_with": ["elemental In", "solid Ta₂O₅ (structure by analogy)"], "adds_to_formation_energy_eV": 2.22}, "unpaired_electrons": {"+2": 0, "+1": 1, "0": 0, "-2": 0}, "capture_of_a_carrier": {"charge_before": -1, "captures": "electron", "zero_phonon_line_eV": 2.71, "relaxation_energy_eV": 1.64, "mean_phonon_energy_meV": 70, "huang_rhys_factor": 23.5, "classical_barrier_to_nonradiative_capture_eV": 0.17, "emission_peak_if_radiative_eV": 1.06, "emission_width_at_300_K_eV": 0.85}}, "structure": {"cell": {"a": 4.842, "b": 5.799, "c": 5.168, "beta": 91.31}, "sites": [["In", "2e", 0, 0.1771, 0.25], ["Ta", "2f", 0.5, 0.6732, 0.25], ["O", "4g", 0.2404, 0.1202, 0.5993], ["O", "4g", 0.2856, 0.397, 0.0633]], "relaxed_in": "r²SCAN", "starting_structure": "a measured one from the Crystallography Open Database"}, "ground_state": {"method": "r²SCAN", "program": "our DFT code", "energy_above_hull_meV_per_atom": 0, "magnetic_order": "none"}, "notes_on_the_results": {"notes": ["Aligned by the mean electrostatic potential, HSE06's valence-band top lies 0.74 eV below r²SCAN's, and its conduction-band bottom 0.31 eV above r²SCAN's, whose gap is 4.25 eV with the supercell's settings. These values leave out spin–orbit coupling, which hardly changes the ground state's gap. Unless it is said below, a deep level stays put while those edges move, so its depth changes by that edge's shift.", "The formation energies and levels are from single points in our DFT code with r²SCAN, at the same k-point, on the structures that VASP relaxed: the perfect cell's and the defect's at charges of +2, +1, 0, −1 and −2. The elements' energies are our DFT code's too, as the chemical potentials are. The structures, the spins, the orbitals that decide which states count and the relaxation that follows a capture are VASP's. So are r²SCAN's own gap and band edges above, and the energy by which the perfect crystal traps a carrier, which therefore compares only roughly with the energies here.", "The level (0/−2) takes more than one electron at once (negative U), and there the charge −1 lies 0.32 eV higher.", "At a charge of −2, it has 2 Ta at 2.09 to 2.12 Å, 4 O at 2.20 to 2.49 Å and 2 In at 2.26 to 2.38 Å, and one O atom has moved 0.9 Å away from it. At a charge of 0, it has 1 O at 1.51 Å. At a charge of +1, with one unpaired electron and 63% of the atoms' spin on two O, it has 1 O at 1.45 Å. At a charge of +2, it has 2 O at 1.47 to 1.52 Å.", "From its element at 0 K, whatever else that would form, it costs 1.10 eV less.", "At a charge of −1 the defect can capture an electron from the conduction-band bottom, which frees 2.71 eV. The atoms then move, by 3.4 amu^½ Å in mass-weighted distance, and give 1.64 eV to phonons, so the emission peaks at 1.06 eV. Of that relaxation, 0.34 eV is the correction for the cell's size, mostly for the ions' polarisation beyond it. The motion and its forces are only those within the cell. By the forces that set off that motion, the phonons' mean energy is 70 meV, and so the Huang–Rhys factor is 23. That makes the band 0.80 eV wide at half its height in the cold, and 0.85 eV at 300 K. The two states' parabolas cross 0.17 eV up, which is the classical barrier to capture without light. Any error in HSE06's gap passes into these energies. This capture is at the level (−1/−2), 2.59 eV above the valence-band top and 2.71 eV below the conduction-band bottom. That isn't among the levels above, since the state at a charge of −1 misses being stable by 0.32 eV where it comes nearest. In that state, with one unpaired electron and 83% of the atoms' spin on two O, it has 2 O at 1.95 to 2.32 Å, 2 Ta at 2.13 Å and 1 In at 2.31 Å, and one O atom has moved 0.8 Å away from it. Stiff modes rule the phonons' mean energy, so the Huang–Rhys factor is a lower bound. In our tests in GaN, this method's emission peaks were 0.15 to 0.9 eV too low.", "O₂ is taken as no richer than at 1000 K and 1 bar, and all else is at 0 K. With the Fermi level less than 0.86 eV below the conduction-band bottom its energy is below zero, so it would form until it had pushed the Fermi level back.", "The level (+2/+1) lies inside r²SCAN's own valence band, and would leave the gap if it moved with that edge to HSE06's. By this method, the last hole at a charge of +2 is bound hardly more deeply, if at all, than one that traps itself in the perfect crystal, which gains 0.60 eV with its self-interaction avoided. So it may belong or pass to the host, and that charge may not be stable. Each charge's spin was chosen in PBEsol, at a k-point that splits degenerate levels, so a higher one may be the true one. Only its likeliest places were calculated, so a lower one may have been missed. Only the nearest neighbours are listed, so longer bonds may be left out. In such a compound of Ta, HSE06's gap may be too wide as well as too narrow, and the levels' depths err with it. The edges' error also passes into the formation energies of charged states, and of those with a shallow or localised carrier."]}, "run_times": {"this_property": ["Our DFT code, r²SCAN single point, 7 runs: from 6 s (12 atoms, 72 k-points) to 2.5 min (97 atoms, 1 k-point, spin-polarised, charged cell) on 4 vCPUs, summing to 7.9 min.", "Our DFT code, HSE06 single point with band energies (12 atoms, 36 k-points, bands at 8 k-points): 49 s on 16 vCPUs (AMD EPYC).", "Our DFT code, r²SCAN single point with band energies (12 atoms, 128 k-points, bands at 4 k-points): 11 s on 4 vCPUs (AMD EPYC).", "Our DFT code, r²SCAN DFPT Γ-point phonons, permittivity and Born charges with their ground state (12 atoms, 72 k-points, further k-points of its own for the field's response): 18 s on 16 vCPUs (AMD EPYC).", "pydefect, finite-size charge corrections, 17 runs: 2 to 3 s each on 4 vCPUs (AMD EPYC), summing to 39 s.", "Its runs, timed or not, include those on the perfect crystal, and any on an element, but not those behind its hull of competing phases."]}}